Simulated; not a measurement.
{"material": "amorphous Ge₄₀Te₃₇S₂₃", "nominal_atomic_percent": {"Ge": 40.0, "S": 23.0, "Te": 37.0}, "how_its_cells_were_made": "A learned potential (a NEP) cooled 6 melts of about 100 atoms (starting temperature 1200 K) at 0.7 K/ps, under 0.3 GPa, and another, PET-MAD, annealed them. VASP, in r²SCAN+rVV10 without spin, then relaxed each glass's atoms and volume at 0 K. The melts were cooled under a load, which was chosen to bring six trial glasses near their measured densities. So fast a quench leaves more disorder than a real glass has, and the composition may really crystallise or unmix.", "cell": "Number 4 of 6. One cell's values scatter about the glass's.", "atoms_in_the_cell": {"Ge": 40, "S": 23, "Te": 37}, "structure": {"method": "A learned potential's quench, last relaxed in r²SCAN+rVV10 by our DFT code.", "cubic_cell_side_angstrom": 14.405, "positions_angstrom": {"Ge": [[13.21, 8.31, 6.64], [5.74, 7.82, 5.53], [14.3, 4.55, 11.97], [1.92, 2.25, 8.75], [9.06, 10.8, 13.02], [4.4, 9.76, 2.16], [12.86, 0.18, 7.31], [4.36, 6.37, 7.12], [3.58, 6.47, 10.67], [6.76, 9.83, 1.44], [4.32, 3.27, 5.65], [1.1, 13.27, 13.13], [13.06, 11.97, 3.54], [5.91, 13.41, 5.0], [12.52, 6.01, 4.05], [7.55, 14.24, 2.42], [9.57, 13.74, 5.15], [3.51, 12.33, 10.54], [11.03, 4.1, 1.5], [5.15, 2.05, 10.75], [3.58, 5.94, 3.07], [10.16, 7.87, 1.6], [7.94, 12.74, 10.01], [1.99, 0.2, 5.63], [9.04, 9.18, 11.14], [10.91, 6.86, 9.99], [2.7, 1.92, 0.12], [6.06, 2.08, 14.25], [2.07, 11.14, 13.95], [13.18, 11.67, 0.53], [12.74, 1.9, 3.88], [8.31, 10.6, 3.25], [10.8, 4.14, 12.18], [6.71, 1.86, 8.53], [3.55, 3.49, 2.06], [11.38, 10.82, 8.9], [12.13, 2.37, 10.1], [0.36, 8.66, 4.66], [3.22, 5.44, 13.67], [0.76, 11.63, 7.35]], "S": [[12.14, 2.31, 12.36], [12.57, 6.14, 6.25], [7.5, 0.82, 4.43], [7.92, 1.12, 0.64], [4.48, 0.54, 0.02], [8.74, 7.0, 11.03], [4.19, 2.04, 3.63], [9.74, 8.96, 3.61], [0.68, 14.1, 7.62], [5.82, 12.95, 2.67], [0.92, 0.56, 0.2], [10.55, 5.09, 3.5], [12.26, 0.23, 9.49], [11.25, 9.16, 10.7], [12.1, 5.96, 12.06], [11.29, 9.3, 7.06], [5.44, 4.01, 0.82], [3.43, 11.62, 1.26], [6.83, 2.67, 12.25], [13.35, 12.82, 12.9], [0.3, 9.92, 0.06], [1.96, 13.87, 11.13], [4.96, 6.24, 12.37]], "Te": [[9.72, 12.72, 2.38], [7.56, 3.44, 6.54], [5.75, 13.64, 11.21], [13.5, 4.5, 0.7], [1.17, 11.02, 4.05], [8.57, 14.4, 8.09], [13.3, 7.99, 2.61], [8.0, 11.57, 5.68], [11.17, 9.87, 14.27], [2.94, 7.74, 1.28], [8.27, 7.6, 6.45], [0.13, 8.13, 8.88], [7.71, 10.31, 9.18], [4.39, 8.25, 9.02], [11.82, 2.35, 6.27], [9.19, 4.56, 14.17], [3.77, 4.3, 9.19], [6.85, 11.64, 14.02], [9.89, 12.91, 11.72], [6.12, 6.16, 3.59], [3.31, 10.13, 11.91], [1.52, 2.86, 6.11], [14.32, 4.06, 3.32], [12.01, 12.37, 6.31], [7.76, 7.74, 0.37], [3.42, 11.82, 8.01], [14.03, 4.02, 9.29], [1.34, 6.89, 12.01], [14.1, 10.7, 9.76], [2.66, 3.11, 12.23], [2.11, 6.66, 5.21], [0.02, 14.37, 3.59], [4.53, 10.09, 4.76], [4.52, 1.04, 7.24], [7.03, 5.73, 8.06], [11.0, 1.56, 2.04], [9.8, 3.57, 9.84]]}}, "density": {"method": "The volume that VASP's r²SCAN+rVV10 gave after the learned potential's quench.", "known_error": "It was about 4% under the measured density in 32 chalcogenide glasses and films.", "g_per_cm3": 4.65}, "thermal_conductivity": {"method": "Calculated by the harmonic theory of Allen and Feldman, in r²SCAN+rVV10 without spin, by our plane-wave PAW DFT code. That relaxed the cell's atoms again at its volume, to 0.003 eV/Å, and found its force constants by perturbation theory, at 300 eV and Γ. They were interpolated to 4×4×4 wavevectors. The long-ranged forces of the Born charges are left out in this cell, and the levels there are smeared by 0.05 eV. A mode's diffusivity sums its couplings to the others by the heat flux, and we gave that sum's delta function a Gaussian's standard deviation of 0.41 meV, which is four spacings of the lower half of the modes. The modes have Bose–Einstein statistics, and the structure is frozen at every temperature. Anharmonicity, the long free paths of sound waves, any electrons' heat and a film's interfaces are left out.", "known_error": "It usually reads low, and it failed its check on changes. For about 35 chalcogenide glasses and films at room temperature, it gave a median of about 0.75 of the measured value, and 0.6 to 1.15 for eight in ten. Most bulk selenides read about 0.7, as did Ge₂Sb₂Te₅, the best-measured film, while one laboratory's films and two Te-rich glasses mostly read high. It followed the changes among bulk Ge–Ga–Se glasses, but among like tellurides it did worse than assuming none. Other temperatures are unchecked, and many such glasses soften or crystallise below 600 K.", "at_300_k_w_per_m_k": 0.148, "along_x_y_and_z_at_300_k_w_per_m_k": [0.122, 0.151, 0.171], "by_temperature_w_per_m_k": {"100 K": 0.136, "150 K": 0.143, "200 K": 0.146, "250 K": 0.147, "300 K": 0.148, "400 K": 0.149, "500 K": 0.149, "600 K": 0.149}, "notes_on_the_results": {"cautions": ["Its response to a field was very uneven, or off by over 10% by the program's estimate, so it was run again without the field."]}}, "run_times": ["r²SCAN+rVV10 relaxation, perturbation theory with a field and Allen–Feldman sums in our DFT code (100 atoms): 841 s on 16 vCPUs (AMD EPYC).", "r²SCAN+rVV10 relaxation, perturbation theory and Allen–Feldman sums in our DFT code (100 atoms): 789 s on 16 vCPUs (AMD EPYC)."]}